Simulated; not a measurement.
{"formula": "Au4ZnAl", "space_group": "C2/c", "property": "optical response and colour of a metal", "method": {"name": "r²SCAN", "program": "dft", "known_error": "In our tests on 21 metals, its reflectance near 633 nm missed the measured one by 4 percentage points in the median, but by 19 to 28 in copper, TiN and AuAl₂, and in an earlier test by 38 in VN."}, "notes": ["The spectrum is that of independent particles, without local fields or spin–orbit coupling. The free electrons' damping isn't calculated, but taken as 0.1 eV. The transitions between bands are smeared by 0.1 eV, and their lifetimes, which would smooth peaks and dips, are left out.", "A reflectance is a flat surface's at normal incidence, and the colour is that of its mirror reflection in daylight. They and ε are means over polarisations. The film is free-standing and has that mean ε, and the sunlight is AM1.5G. The sphere is far smaller than the wavelength, and a value for a range is a mean over photon energy.", "r²SCAN puts the filled d bands of Au too high, so any transitions from them begin too low, in a true metal by some tenths of an eV.", "The lowest plasmon is taken as the first energy at which ε₁ rises through zero with an ε₂ under 2, or under 5 if that zero is sharp."], "structure": {"cell": {"a": 7.002, "b": 9.985, "c": 6.203, "beta": 108.99}, "sites": [["Au", "8f", 0.1108, 0.194, 0.0917], ["Au", "8f", 0.1965, 0.4123, 0.4212], ["Zn", "4e", 0, 0.6324, 0.25], ["Al", "4e", 0, 0.9666, 0.25]], "relaxed_in": "r²SCAN", "starting_structure": "a calculated one from the Alexandria database"}, "values": {"unscreened_plasma_energy_of_free_electrons_eV": 6.22, "least_unscreened_plasma_energy_over_polarisations_eV": 5.46, "polarisation_of_plasmon_and_onset": "in the direction in which the crystal conducts best", "lowest_plasmon_eV": null, "interband_onset_eV": null, "reflectance_percent": {"450 nm": 73, "550 nm": 74, "633 nm": 74, "650 nm": 74}, "permittivity_at_633_nm": {"ε1": -18, "ε2": 21}, "interband_ε2": {"0.5 eV": 91, "0.75 eV": 69, "1 eV": 50, "1.25 eV": 36, "1.5 eV": 29, "2 eV": 20, "3 eV": 6.8, "5 eV": 4.4}, "plasmonic_quality_−ε1/ε2_at_633_nm": 0.86, "colour_CIELAB": {"L*": 89, "a*": -1, "b*": 1, "C*": 1}, "sunlight_absorbed_by_an_opaque_piece_percent": 24, "daylight_through_a_10_nm_film_percent": 20, "width_of_hyperbolic_range_eV": 0.0, "absorption_of_a_small_sphere_in_water_um2_per_um3": {"400 to 700 nm": 14, "700 to 1350 nm": 2.9}, "mean_interband_ε2_from_800_to_2500_nm": 52}, "ground_state": {"method": "r²SCAN", "program": "dft", "energy_above_hull_meV_per_atom": 51, "magnetic_order": "none"}, "notes_on_the_results": {"notes": ["The free electrons' plasma energy is 6.22 eV (6.8 along b, 6.4 perpendicular to the bc plane and 5.5 along c). The plasmon is given for light polarised in the direction in which the crystal conducts best. That polarisation's ε₁ first rises through zero at 6.61 eV, but with an ε₂ of 3.7 that is too damped to count as a plasmon. With such a loss a zero counts only if its width is under a fifth of its energy, and this one's width is more than that energy. That polarisation has no plasmon up to 21 eV.", "For light polarised in the direction in which the crystal conducts best, the ε₂ of the transitions between bands is already over 1 at 0.3 eV, the lowest energy that is looked at, so no onset is given.", "At 633 nm, by axis, ε is −25 + 17i along b, −17 + 24i at 6° from c and −13 + 22i nearly perpendicular to the bc plane. Depending on the polarisation, the reflectance runs from 69 to 81%, a contrast of 12 points.", "The absorption of a small sphere of it in water has no strong, clear peak between 0.5 and 5 eV, but rises to 91 μm² per μm³ by 5 eV. The sphere's plasmon needs ε₁ near −3.5 and a small ε₂.", "From 6.30 eV to 8 eV, the highest that is looked at, ε₁ is negative for one polarisation and positive for another. But to count as hyperbolic it has to be larger in size than ε₂ in both, and no such range is 0.05 eV wide. Within that stretch it comes nearest at 6.72 eV, where ε is −0.33 + 4.3i at 30° from a and 0.22 + 4.2i at 11° from c."]}, "run_times": {"this_property": ["r²SCAN single point with independent-particle optics (12 atoms, 288 k-points, 72-point k-mesh for the optics, 154 bands, k·p interpolation between the k-points): 43 s on 16 vCPUs (Intel Xeon)."]}}